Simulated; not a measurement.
{"formula": "SrNb2O6", "space_group": "P-31m", "property": "orbital make-up of the electronic states", "method": {"name": "r²SCAN, with Löwdin's projections of the states", "program": "our DFT code", "known_error": "In our tests on 61 crystals, our DFT code and VASP agreed within 0.05 eV on a centre and 1 point on a share nine times in ten, but another choice of orbitals often changes a share by 10 to 60% of itself, and typically moves a centre by 0.1 eV, or by 0.3 for an early metal's d and 0.7 for a metal's p."}, "notes": ["Our DFT code projects the states on free atoms' orbitals, made orthogonal by Löwdin's method, and our own script averages over energy, so counts and shares are approximate.", "A shell's centre is the mean energy of the middle 80% of its filled states, over all its element's atoms, and its marks are the means around their 10% and 90% points. Its count includes its share of the bonds, so a formally empty shell has one too.", "What a shell has below the lowest energy that is counted, as in the 2s bands of N, O and F, is left out, so its count can be short.", "Energies are from the valence-band top, and states are counted down to −12 eV. A shell may have gaps between its marks, so its centre is a mean and needn't be a level. Weight in a distant band can pull a mark far out, and the centre too.", "The shares of the highest filled and the lowest empty state are means over any states that are degenerate with them. Those within 0.3 eV can differ, since a flatter band nearby can outweigh that state.", "The rest of the states lies in shells that aren't named, such as most elements' outer s, or in no orbital, as between the atoms. Most metals' empty p shells aren't projected on, so their neighbours' counts and shares take in part of that weight.", "The empty d shell of Sr is projected on for the shares, and not for the counts.", "The d shell of Sr is wide enough to take in part of the neighbours' states, so its weight in the filled states can be too high.", "The remaining notes are on the crystal's structure and ground state.", "In a wide-gap oxide of Ti, V, Nb, Ta, Mo or W, the gap in r²SCAN is typically 0 to 15% below the measured edge of absorption, by our tests."], "values": {"filled_shells": {"Nb 4d": {"electrons_per_atom": 2.5, "centre_eV": -3.33, "lower_mark_eV": -4.1, "upper_mark_eV": -1.6}, "O 2p": {"electrons_per_atom": 4.9, "centre_eV": -1.76, "lower_mark_eV": -3.8, "upper_mark_eV": -0.3}}, "shares_within_0.3_eV_of_the_valence_band_top_percent": {"O 2p": 96, "Sr 4d": 1, "Nb 4d": 1, "the rest": 2}, "shares_within_0.3_eV_of_the_conduction_band_bottom_percent": {"Nb 4d": 78, "O 2p": 17, "Sr 4d": 1, "the rest": 3}, "shares_of_the_highest_filled_state_percent": {"O 2p": 97, "the rest": 3}, "shares_of_the_lowest_empty_state_percent": {"Nb 4d": 74, "O 2p": 18, "Sr 4d": 3, "the rest": 6}}, "structure": {"cell": {"a": 5.314, "c": 5.299}, "sites": [["Sr", "1a", 0, 0, 0], ["Nb", "2d", "1/3", "2/3", 0.5], ["O", "6k", 0.3817, 0, 0.293]], "relaxed_in": "r²SCAN", "starting_structure": "a calculated one from the Alexandria database"}, "ground_state": {"method": "r²SCAN", "program": "our DFT code", "energy_above_hull_meV_per_atom": 34, "magnetic_order": "none"}, "notes_on_the_results": {"notes": ["The remaining notes are on the crystal's structure and ground state.", "The crystal lies 34 meV per atom above another structure of this formula, a measured one (COD 1530911) in space group P2_1/c."]}, "run_times": {"this_property": ["Our DFT code, r²SCAN single point with density of states, 2 runs (9 atoms, 180 k-points, 1,584-point k-mesh for the density of states): 8 to 9 s each on 16 vCPUs (AMD EPYC).", "Of these, the runs added for the analysis of the shells (methods run: r²SCAN) used 2.4 vCPU-minutes.", "Of these, the runs added for the analysis of the band edges (methods run: r²SCAN) used 2.1 vCPU-minutes.", "A calculation may also rest on runs that weren't added for it."]}}